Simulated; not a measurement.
{"formula": "PbMgF6", "space_group": "R-3", "property": "Seebeck coefficient against doping and temperature", "of": {"carriers": "holes"}, "method": {"name": "Boltzmann equation at a constant relaxation time, on r²SCAN's bands with spin–orbit coupling", "program": "The DFT code and BoltzTraP2 26.3.1", "known_error": "In our only tests with gaps over 1 eV in r²SCAN, on three oxides and TiCoSb, whose gaps reach 2.2 eV, it fell short of all 14 measured coefficients, typically by a third."}, "notes": ["BoltzTraP2 interpolated the bands from 94 k-points that symmetry leaves distinct, and misses further points near the edges by about 2 meV.", "Each mass is that of one parabolic band with as many holes and the same conductivity or Seebeck coefficient.", "The values without an axis are for grains of all orientations side by side.", "While one sign of carrier conducts, the coefficient depends on how the relaxation time changes with energy, and not on its length. The second set of values has scattering in proportion to the density of states, which in doped crystals missed measurements by more, nearly always falling short, and sometimes had the wrong sign.", "Doping only moves the Fermi level in the static crystal's bands, which is crude at 10²¹ per cm³. Phonon drag and polarons are left out, and whether the crystal can be so doped or so heated isn't calculated.", "The remaining notes are on the crystal's structure and ground state.", "The gap of a halide in r²SCAN is typically 25 to 35% too narrow, by our tests."], "caution": "Some of these results are doubtful; see the notes after them.", "structure": {"cell": {"a": 5.185, "c": 14.162}, "sites": [["Pb", "3a", 0, 0, 0], ["Mg", "3b", 0, 0, 0.5], ["F", "18f", 0.0093, 0.3714, 0.2482]], "relaxed_in": "r²SCAN", "starting_structure": "a measured one from the Crystallography Open Database"}, "values": {"net_doping_per_cm3": [1e+18, 1e+19, 1e+20, 1e+21], "seebeck_coefficient_microvolt_per_K": {"300 K": [846, 647, 449, 251], "600 K": [903, 704, 506, 308], "900 K": [943, 745, 547, 348]}, "seebeck_coefficient_with_scattering_by_density_of_states_microvolt_per_K": {"300 K": [804, 606, 408, 213], "600 K": [880, 682, 484, 286], "900 K": [931, 733, 535, 337]}, "seebeck_coefficient_by_axis_microvolt_per_K": {"a": {"300 K": [847, 649, 450, 253], "600 K": [902, 704, 505, 306], "900 K": [939, 741, 542, 344]}, "c": {"300 K": [843, 644, 446, 248], "600 K": [905, 707, 508, 310], "900 K": [953, 755, 557, 359]}}, "conductivity_over_relaxation_time_1e18_per_ohm_m_s": {"300 K": [0.0029, 0.029, 0.29, 2.8], "600 K": [0.0016, 0.016, 0.16, 1.5], "900 K": [0.0011, 0.011, 0.11, 1.0]}, "conductivity_over_relaxation_time_by_axis_1e18_per_ohm_m_s": {"a": {"300 K": [0.0031, 0.031, 0.31, 2.9], "600 K": [0.0017, 0.017, 0.17, 1.6], "900 K": [0.0011, 0.011, 0.11, 1.1]}, "c": {"300 K": [0.0027, 0.027, 0.26, 2.5], "600 K": [0.0014, 0.014, 0.14, 1.3], "900 K": [0.00098, 0.0098, 0.097, 0.95]}}, "fermi_level_below_the_valence_band_top_eV": {"300 K": [-0.21, -0.15, -0.09, -0.02], "600 K": [-0.47, -0.35, -0.23, -0.11], "900 K": [-0.74, -0.56, -0.39, -0.21]}, "conductivity_mass_in_electron_masses": {"300 K": [9.6, 9.6, 9.6, 10], "600 K": [18, 18, 18, 19], "900 K": [26, 26, 26, 27]}, "seebeck_mass_in_electron_masses": {"300 K": [15, 15, 15, 15], "600 K": [12, 12, 12, 12], "900 K": [11, 11, 11, 11]}, "highest_power_factor_over_relaxation_time_1e10_W_per_m_K2_s": {"300 K": 18, "600 K": 14, "900 K": 13}, "doping_at_that_power_factor_per_cm3": {"300 K": 1e+21, "600 K": 1e+21, "900 K": 1e+21}, "seebeck_coefficient_at_that_power_factor_microvolt_per_K": {"300 K": 251, "600 K": 308, "900 K": 348}, "gap_of_these_bands_eV": 4.07}, "ground_state": {"method": "r²SCAN", "program": "dft", "energy_above_hull_meV_per_atom": 0, "magnetic_order": "none"}, "notes_on_the_results": {"notes": ["The holes are so heavy that they may hop rather than move in bands, which the calculation assumes.", "The bands have a gap of 4.07 eV, against a gap of 4.05 eV without spin–orbit coupling.", "Within 0.3 eV of their top, the valence bands have maxima at the zone-boundary point k = (0, 0.5, 1) (3 valleys), at a point near k = (0.27, −0.12, 0.18) (one valley), at Γ (one valley, 0.04 eV lower), at a point near k = (0.08, 0.06, 0.88) (2 valleys, 0.15 eV lower) and further off at other points. Here k is in the reciprocal axes of the conventional cell. Valleys with a barrier of under 15 meV between them count as one.", "The highest power factor is sought among the dopings of 10¹⁷ to 10²¹ per cm³ that give the coefficient the carriers' own sign, and leave the Fermi level within 0.5 eV of the gap. At 300, 600 and 900 K it is still rising at one of those limits.", "The remaining notes are on the crystal's structure and ground state.", "Learned potentials relaxed some other structures of this formula and put them higher, and DFT didn't calculate them, so one may still be lower."]}, "run_times": {"this_property": ["r²SCAN+SOC single point with band energies, 2 runs (8 atoms, 98 k-points): 6 s (bands at 60 k-points) and 11 s (bands at 66 k-points) on 16 vCPUs (Intel Xeon).", "BoltzTraP2, band interpolation and Boltzmann transport (8 atoms, 13 bands, 94 irreducible k-points): 8 s on 4 vCPUs (AMD EPYC).", "BoltzTraP2, band interpolation and search for valleys (8 atoms, 13 bands, 94 irreducible k-points): 2 s on 4 vCPUs (AMD EPYC).", "Together these used 5.2 vCPU-minutes."]}}